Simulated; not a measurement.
{"step": "NH3* + Cl* → NH2* + HCl*", "face": "Cu(111)", "about": "Part of a network of reactions for the thermal atomic layer deposition of Cu on itself. The slab was cut from the crystal at rev-vdW-DF2's lattice (a = 3.608 Å), and is 6.2 Å thick, with its lowest 50% of atoms held. In rev-vdW-DF2's tests of this slab with Cl, CO and an adatom, a finer k-mesh than the energies' moved an energy of adsorption by up to 0.02 eV (1.4%), a wider cell (where the site was the same) by 0.03 eV (2.2%), and more held layers by 0.04 eV (3.0%), where the percentages are of those energies' mean size.", "method": "Plane-wave PAW DFT in our DFT code. rev-vdW-DF2 made the structures and vibrations, from starts that learned potentials proposed, and r²SCAN+rVV10, optB88-vdW and RPBE are single points on those structures. optB88-vdW is close kin to rev-vdW-DF2, so their agreement shows little, and RPBE has no dispersion, so it binds large fragments too weakly. A star marks what is adsorbed. Each fragment is alone in its cell on a clean face, where a film that grows is crowded and rough. Energies are electronic, with no zero-point energy unless they say so. The slab is Cu64, with its lowest 32 atoms held, in a cell of 0.90 nm² by 22.5 Å, with a dipole correction. Its k-mesh is 2×2 shifted for structures and 4×4 shifted for energies, which are extrapolated from a Gaussian smearing of 0.2 eV. Each energy had a search for lower electronic states. rev-vdW-DF2's also tested for a magnet, and the other methods have spin only where it found one. Wavenumbers are with the slab held still, so by the reduced mass the stretch of a bond to one of its atoms is too low, by up to about half where that atom is much the lighter. Reactants and products are each at their lowest found, and apart, from runs that aren't among those timed here. Atoms count as bonded within 1.22 times the sum of their covalent radii plus 0.1 Å, and hollows of different stacking aren't told apart.", "search": "The learned potential PET-MAD began 36 scans and 80 guesses with the bonds half made, and refined the lowest, which it also tried at 24 other places. Another learned potential climbed from 32 copies of the lowest tops. DFT tried 2 of the lowest paths, and a lower one may exist. Moves between sites and conformers are taken to be faster than the step. One calculator jumped between all these structures, which is the likely cause of any warning on its trajectory's energy.", "known_errors": ["Against 15 barriers of small molecules on Ru, Rh, Ir and NiAl, derived from measurements (three are those of functionals that match molecular beams, one of them RPBE), the mean absolute error was 0.41 eV (46% of the mean size) in rev-vdW-DF2, 0.50 (55%) in r²SCAN+rVV10, 0.35 (39%) in optB88-vdW and 0.16 (18%) in RPBE. On average rev-vdW-DF2 put the 7 from the gas 0.56 eV (77%) too low, the 5 splittings on the surface 0.29 eV (31%) too low and the 3 recombinations 0.28 eV (22%) too high. In rev-vdW-DF2, 29 differences between them of over 0.2 eV (0.87 on average) were 58% off, and 86% had the right sign. So rev-vdW-DF2 missed our pass mark (0.2 eV and 25%, with differences under 50% off and 85% right in sign). RPBE met it. Trends between faces are barely tested. No measured case had a halogen, a precursor or a large ligand, or was on Mo or a silicide.", "A random 162 steps were searched again on PET-MAD alone, about three times as hard and from another seed. In rev-vdW-DF2 its top was over 0.1 eV lower (about 14% of a typical barrier) in 24, and that much higher in 11. Only 10 of the lower ones were converged saddles that lead to the products, and those were at most 0.5 eV lower.", "As a test of the program alone, VASP made r²SCAN+rVV10 single points on the same structures for 1099 steps of smaller fragments without spin. Its barriers differed from our DFT code's by a mean 0.004 eV (0.6% of their mean size), and by at most 0.03."], "outcome": "The top is a saddle that was converged on DFT's forces, with a negative curvature along its mode. DFT relaxations from its two sides gave the structures before and after it. Those could stop at 0.05 eV/Å, so either may be a shelf and no true minimum.", "top_above_the_reactants_eV": {"rev-vdW-DF2": 1.63, "r²SCAN+rVV10": 1.83, "optB88-vdW": 1.61, "RPBE": 1.45, "range": "0.38 eV, 23% of their mean size (0.22 eV without RPBE)"}, "reaction_energy_eV": {"rev-vdW-DF2": 1.67, "r²SCAN+rVV10": 1.87, "optB88-vdW": 1.65, "RPBE": 1.47, "range": "0.40 eV, 24% of their mean size (0.22 eV without RPBE)", "signs": "agree"}, "rates": {"about": "By transition-state theory, at kT/h over the highest in free energy of the top and the two sides, with no tunnelling, diffusion or count of equivalent paths. Where two fragments meet, a constant is per site, and is to be multiplied by both coverages. The adsorbate's atoms vibrate harmonically on a rigid slab, with imaginary modes and those under 50 cm⁻¹ raised to that, which understates the entropy of what is loosely bound.", "°C": [200, 300, 400], "forward": {"rev-vdW-DF2_zero_point_change_to_the_top_eV": -0.16, "rev-vdW-DF2_prefactor_over_the_top_at_300_°C_per_s": "6.0e+12", "log10_rate_constant_per_s": {"rev-vdW-DF2": [-3.0, -0.2, 1.8], "r²SCAN+rVV10": [-5.1, -1.9, 0.3], "optB88-vdW": [-2.7, 0.0, 2.0], "RPBE": [-1.1, 1.4, 3.1], "range": [4.0, 3.3, 2.8], "range_without_RPBE": [2.4, 1.9, 1.7]}}, "backward": {"rev-vdW-DF2_zero_point_change_to_the_top_eV": 0.01, "rev-vdW-DF2_prefactor_over_the_top_at_300_°C_per_s": "1.8e+12", "log10_rate_constant_per_s": {"rev-vdW-DF2": [12.6, 12.5, 12.5], "r²SCAN+rVV10": [12.6, 12.5, 12.5], "optB88-vdW": [12.7, 12.6, 12.6], "RPBE": [12.3, 12.3, 12.3], "range": [0.4, 0.3, 0.3], "range_without_RPBE": [0.1, 0.1, 0.1]}}}, "in_rev-vdW-DF2": {"apart": {"NH3*": "N to 1 Cu", "Cl*": "Cl to 3 Cu", "HCl*": "no bond to the slab", "NH2*": "N to 2 Cu"}, "along_the_path": {"before": {"eV_against_the_top_on_the_structures_mesh": -1.77, "parting_N1–H3_Å": 1.03, "forming_H3–Cl5_Å": 2.43, "bonded": "N to 1 Cu; Cl to 3 Cu"}, "top": {"eV_against_the_top_on_the_structures_mesh": 0.0, "parting_N1–H3_Å": 2.57, "forming_H3–Cl5_Å": 1.31, "bonded": "N to 2 Cu"}, "after": {"eV_against_the_top_on_the_structures_mesh": -0.02, "parting_N1–H3_Å": 3.51, "forming_H3–Cl5_Å": 1.32, "bonded": "N to 2 Cu"}}, "at_the_top": {"bonds_to_the_slab_Å": {"N1–Cu(s)": [1.98, 1.98]}, "own_bonds_Å": {"N1–H2": 1.02, "N1–H4": 1.02, "H3–Cl5": 1.31}, "bader_charge_e": -0.46, "bader_charges_e": {"N1": -1.11, "H2": 0.36, "H3": 0.27, "H4": 0.36, "Cl5": -0.33}, "work_function_eV": {"clean": 5.02, "with_it": 4.97}, "d_band_centre_of_the_bonded_atoms_when_clean_eV": -2.44, "largest_move_of_a_slab_atom_Å": 0.14, "wavenumbers_cm-1": "108i 7 30 71 133 256 301 430 572 588 668 1506 2546 3348 3430", "structure_Å": "N1 0.00 0.00 1.64; H2 0.74 0.36 2.24; H3 -0.67 2.38 2.33; H4 -0.71 -0.41 2.25; Cl5 -0.51 3.10 3.42; Cu(s) -0.66 1.12 0.14; Cu(s) 0.61 -1.14 0.13"}}, "notes": ["In rev-vdW-DF2, r²SCAN+rVV10, optB88-vdW the top lies below the reactants or the products, so the barrier is only the rise to the higher of those."], "run_times": ["a search for a fragment's poses with the learned potential PET-MAD (68 atoms): 130 s on 16 vCPUs (Intel Xeon).", "a search for a step's saddles with the learned potential PET-MAD (69 atoms): 2,351 s on 16 vCPUs (Intel Xeon).", "rev-vdW-DF2 search for a saddle and its ends in our DFT code, with the learned potential PET-MAD choosing the steps, 2 runs (69 atoms): 274 to 1,706 s each on 16 vCPUs (AMD EPYC, Intel Xeon).", "rev-vdW-DF2 relaxation of a slab in our DFT code (64 atoms): 33 s on 16 vCPUs (AMD EPYC).", "rev-vdW-DF2 single point on a slab in our DFT code, with a search for lower electronic states, 3 runs (64 to 69 atoms): 61 to 2,068 s each on 16 vCPUs (AMD EPYC, Intel Xeon).", "r²SCAN+rVV10 single point on a slab in our DFT code, with a search for lower electronic states, 2 runs (64 to 69 atoms): 156 to 166 s each on 16 vCPUs (AMD EPYC).", "optB88-vdW single point on a slab in our DFT code, with a search for lower electronic states, 2 runs (64 to 69 atoms): 48 to 51 s each on 16 vCPUs (AMD EPYC).", "RPBE single point on a slab in our DFT code, with a search for lower electronic states, 2 runs (64 to 69 atoms): 42 to 65 s each on 16 vCPUs (AMD EPYC, Intel Xeon).", "searches for saddles and their ends with a learned potential, and not DFT (69 atoms): 24 s on one shared H100.", "rev-vdW-DF2 force constants of an adsorbate by finite differences in our DFT code (69 atoms): 472 s on 16 vCPUs (Intel Xeon)."]}